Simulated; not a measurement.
{"formula": "Ba2ScMoO6", "space_group": "I4/mmm", "property": "Bader charges", "method": {"name": "r²SCAN+U (U = 2.7 eV on Mo), with Bader's analysis of the density", "program": "our DFT code", "known_error": "In our tests on over 100 crystals, our DFT code's and VASP's mean charges of an element differed by 0.01 e in the median, and by about 0.3 e at most, in perchlorates, where our DFT code's match a calculation with all the electrons."}, "notes": ["Sites are numbered by element in the order of the structure's list, and are given only where an element's atoms differ by 0.05 e or more.", "A Bader charge is not an oxidation state: in a salt it's usually smaller, and in an alloy it also counts how the atoms share the space.", "Our own script averages the atoms' charges, and gives any maximum of the density on a bond between two like atoms of a non-metal or metalloid to those atoms.", "The remaining notes are on the crystal's structure and ground state.", "The gap in r²SCAN+U may be too narrow, but a U on Mo or W can also open a gap in a crystal that is really a metal.", "r²SCAN+U can choose the wrong magnetic order, or give one to a crystal that really has none.", "A U can give moments to a compound with one d electron that really has none, as it does the metal SrVO₃, and VO₂, whose ions really pair."], "values": {"mean_charges_e": {"Ba": 1.58, "Sc": 2.09, "Mo": 2.64, "O": -1.32}, "charges_of_unlike_sites_e": {"O1": -1.28, "O2": -1.33}, "mean_basin_volumes_Å3": {"Ba": 21.5, "Sc": 8.3, "Mo": 9.2, "O": 12.9}}, "structure": {"cell": {"a": 5.835, "c": 8.094}, "sites": [["Ba", "4d", 0, 0.5, 0.25], ["Sc", "2a", 0, 0, 0], ["Mo", "2b", 0, 0, 0.5], ["O", "4e", 0, 0, 0.264], ["O", "8h", 0.2548, 0.2548, 0]], "relaxed_in": "r²SCAN+U (U = 2.7 eV on Mo)", "starting_structure": "a calculated one from the Alexandria database"}, "ground_state": {"method": "r²SCAN+U", "program": "our DFT code", "energy_above_hull_meV_per_atom": 0, "magnetic_order": "antiferromagnetic"}, "run_times": {"this_property": ["Our DFT code, r²SCAN+U single point with Bader charges (20 atoms, 192 k-points, spin-polarised): 30 s on 16 vCPUs (AMD EPYC)."]}}